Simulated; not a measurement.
{"formula": "LiPbNpCl6", "space_group": "P-31c", "property": "relaxed structure and formation energy", "method": {"name": "r²SCAN+rVV10", "program": "dft", "known_error": "On compounds of Pa to Cm in our tests, with or without rVV10, it missed over 50 measured formation enthalpies by 0.07 to 0.08 eV per atom and 147 volumes by 2.2% on average."}, "notes": ["A learned potential took the relaxation's first steps, and DFT finished it. No distortion of lower symmetry was looked for, except any that an order of spins or orbitals brings, so the crystal may be unstable against one.", "The values with spin–orbit coupling rest on a further run, with no atom moved and the spins started along c. All the others leave it out. With Pa to Cm we haven't tested the coupling's effect on the formation energy against measurement, and it can differ much between functionals and between programs.", "The hull is built from a list of measured and predicted phases of these elements, in the same method. Most of those were relaxed by a learned potential and then loosely by DFT, which in a few left the potential's cell as it was.", "In our tests the cohesive energies of Th to Cm missed by up to 1 eV per atom.", "Without spin–orbit coupling, which lowers free atoms of Tl, Pb, Bi and Po, the cohesive energy is too high.", "The formation energy is relative to bcc Li, fcc Pb, α-Np and Cl₂ molecules.", "Our list of phases has no other structure of this formula, so none was compared.", "A partly filled 5f shell has several states in r²SCAN, and a calculation can end in one that is up to 0.1 eV per atom above the lowest, with another gap and another ranking of the magnetic orders.", "The moments on neptunium are the spins alone, without the orbital moment, which opposes the spin and is usually as large or larger. The real moments on neptunium, and their order, may be quite different, or they may vanish.", "Neptunium has no stable isotope, so this crystal is radioactive.", "Its gap is called direct or indirect in the zone of the magnetic cell, which is twice as large as the crystal's primitive cell and folds its bands. r²SCAN puts the filled 5f levels of neptunium too high and the empty ones too low, so the real gap may be much wider than r²SCAN's, as it was by 1.5 to 2 eV in our tests of three dioxides.", "With spin–orbit coupling a gap in r²SCAN+rVV10 is usually too narrow, so it needn't be nearer the real one than the gap without.", "r²SCAN+rVV10 can choose the wrong magnetic order, or give one to a crystal that really has none."], "caution": "Some of these results are doubtful; see the notes after them.", "values": {"formation_energy_eV_per_atom": -2.006, "energy_above_hull_meV_per_atom": 80, "cohesive_energy_eV_per_atom": 3.95, "band_gap_eV": 1.89, "gap_is_direct": true, "least_direct_gap_eV": 1.89, "density_g_per_cm3": 4.46, "volume_Å3_per_atom": 27.44, "magnetic_order": "antiferromagnetic", "kind_of_order_is_decided_in_this_method": false, "net_moment_μB_per_formula_unit": 0.0, "formation_energy_with_spin_orbit_eV_per_atom": -1.944, "band_gap_with_spin_orbit_eV": 1.37, "dimensions_of_bonding": 3, "is_polar": false, "nearest_neighbours_Å": {"Li–Cl": 2.57, "Np–Cl": 2.74, "Pb–Cl": 2.89}, "neighbours": {"Li": "6 Cl at 2.57 Å [LiCl₆ octahedron]", "Pb": "6 Cl at 2.89 Å [PbCl₆ octahedron]", "Np": "6 Cl at 2.74 Å [NpCl₆ octahedron, angles 81 to 93°]", "Cl": "1 Li at 2.57 Å, 1 Np at 2.74 Å and 1 Pb at 2.89 Å"}, "shortest_distances_of_other_pairs_Å": {"Li–Np": 3.92}, "lowest_mixture_of_other_formulas": [{"formula": "NpCl3", "space_group": "P6_3/m", "share_of_atoms": 0.444, "formation_energy_eV_per_atom": -2.533, "structure_is_from": "the Materials Project"}, {"formula": "PbCl2", "space_group": "Pnma", "share_of_atoms": 0.333, "formation_energy_eV_per_atom": -1.464, "structure_is_from": "the Materials Project"}, {"formula": "LiCl", "space_group": "Fm-3m", "share_of_atoms": 0.222, "formation_energy_eV_per_atom": -2.126, "structure_is_from": "the Materials Project"}], "energy_above_that_mixture_meV_per_atom": 80}, "structure": {"cell": {"a": 6.79, "c": 12.369}, "sites": [["Li", "2c", "1/3", "2/3", 0.25], ["Pb", "2b", 0, 0, 0], ["Np", "2d", "2/3", "1/3", 0.25], ["Cl", "12i", 0.0199, 0.3634, 0.1299]], "relaxed_in": "r²SCAN+rVV10", "before_relaxation": {"source": "a calculated one from the Alexandria database", "space_group": "P-31c", "cell": {"a": 6.863, "c": 12.658}, "sites": [["Li", "2c", "1/3", "2/3", 0.25], ["Pb", "2b", 0, 0, 0], ["Np", "2d", "2/3", "1/3", 0.25], ["Cl", "12i", 0.0132, 0.3584, 0.1325]]}}, "notes_on_the_results": {"notes": ["Through its 6 Cl, Li shares edges with 3 Np, and corners with 6 Pb. Through its 6 Cl, Pb shares corners with 6 Li and 6 Np. Through its 6 Cl, Np shares edges with 3 Li, and corners with 6 Pb.", "The magnetic order is undecided, since the states that were compared may fill their orbitals differently.", "An earlier run with moments ended about 60 meV per atom below the ground state that is given, in a state of the electrons that the final runs didn't find again. So the crystal's energy is probably too high by about that, and the differences between its magnetic orders are in doubt.", "In its magnetic order, a distortion strains the crystal by up to 0.9% and shifts atoms by up to 0.04 Å, which is averaged out in the structure that is given.", "Its band edges weren't searched for again with spin–orbit coupling, so its gap with that may be too wide."]}, "run_times": {"relaxation_and_ground_state": ["The learned potential PET-OMat, first guess at the structure, which DFT may not use (18 atoms): 8 s on 4 vCPUs (Intel Xeon).", "r²SCAN+rVV10 single point, 4 runs (18 atoms, spin-polarised): from 37 s (32 k-points, light settings) to 4.9 min (32 k-points) on 4 vCPUs, summing to 11 min.", "r²SCAN+rVV10 single point, 7 runs (spin-polarised): from 61 s (36 atoms, 9 k-points, light settings) to 3.6 min (36 atoms, 54 k-points) on 16 vCPUs (Intel Xeon), summing to 15 min.", "r²SCAN+rVV10 single point, 2 runs (36 atoms, 54 k-points, spin-polarised): 4.5 to 5.3 min each on 32 vCPUs (Intel Xeon).", "r²SCAN+rVV10 relaxation, 2 runs (spin-polarised): 2.7 min (18 atoms, 32 k-points, 5 steps) and 3.4 min (36 atoms, 12 k-points, 7 steps) on 16 vCPUs.", "r²SCAN+rVV10 relaxation (36 atoms, 12 k-points, spin-polarised, 7 steps): 11 min on 32 vCPUs (Intel Xeon).", "r²SCAN+rVV10 single point with band energies, 3 runs (36 atoms, spin-polarised): from 2.6 min (12 k-points, bands at 12 k-points) to 6.4 min (54 k-points, bands at 33 k-points) on 16 vCPUs (Intel Xeon), summing to 15 min.", "r²SCAN+rVV10+SOC single point with band energies (36 atoms, 12 k-points, bands at 12 k-points): 80 min on 16 vCPUs (Intel Xeon).", "Together these used 43 vCPU-hours."]}}